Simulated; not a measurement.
{"formula": "BaSrIrSi", "space_group": "R3m", "property": "plasma frequency and Fermi velocity", "method": {"name": "r²SCAN+rVV10", "program": "The DFT code and BoltzTraP2 26.3.1", "known_error": "In our tests on 28 metals, its plasma frequencies missed the measured ones by 13% in the median and were mostly too high, most of all in the magnets Fe and FeSn, at 1.7 and 2.6 times the measured."}, "notes": ["BoltzTraP2 interpolated the bands from 1118 irreducible k-points. The sums over the Fermi surface are at 300 K, without spin–orbit coupling. The plasma frequency is Drude's, unscreened. All electrons are taken to have one mean free path λ, which isn't calculated. Correlations that make electrons heavier are left out."], "structure": {"cell": {"a": 4.176, "c": 26.054}, "sites": [["Ba", "3a", 0, 0, 0], ["Sr", "3a", 0, 0, 0.1696], ["Ir", "3a", 0, 0, 0.7535], ["Si", "3a", 0, 0, 0.4218]], "relaxed_in": "r²SCAN+rVV10", "starting_structure": "a calculated one from the Alexandria database"}, "values": {"plasma_frequency_eV": 3.48, "rms_fermi_velocity_1e5_m_per_s": 4.22, "resistivity_times_mean_free_path_1e-16_ohm_m2": 18.4, "lowest_plasma_frequency_eV": 1.42, "highest_plasma_frequency_eV": 4.15, "resistivity_times_mean_free_path_along_best_axis_1e-16_ohm_m2": 13.3, "resistivity_times_mean_free_path_along_worst_axis_1e-16_ohm_m2": 81.9}, "ground_state": {"method": "r²SCAN+rVV10", "program": "dft", "energy_above_hull_meV_per_atom": 55, "magnetic_order": "none"}, "notes_on_the_results": {"notes": ["The plasma frequency is 4.15 eV in the ab plane and 1.42 along c, with a root mean square of 3.48. On their own k-mesh, these sums have 0.86 states per eV and atom at the Fermi level.", "The resistivity times λ is 13.3 × 10⁻¹⁶ Ω m² in the ab plane and 81.9 along c, with a harmonic mean of 18.4."]}, "run_times": {"this_property": ["r²SCAN+rVV10 single point with band energies, 2 runs (4 atoms, 432 k-points): 18 s (bands at 80 k-points) and 18 s (bands at 198 k-points) on 4 vCPUs (AMD EPYC).", "r²SCAN+rVV10 single point with band energies, 5 runs (4 atoms, 432 k-points): from 8 s (bands at 512 k-points) to 17 s (bands at 1,118 k-points) on 16 vCPUs (AMD EPYC), summing to 55 s.", "BoltzTraP2, band interpolation and Boltzmann transport, 4 runs (4 atoms, 3 bands): from 4 s (80 irreducible k-points) to 9 s (1,118 irreducible k-points) on 4 vCPUs (AMD EPYC), summing to 23 s.", "Together these used 19 vCPU-minutes."]}}